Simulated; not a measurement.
{"formula": "Fe5ZnGa2", "space_group": "I4/mmm", "property": "orbital make-up of the electronic states", "method": {"name": "r²SCAN, with Löwdin's projections of the states", "program": "our DFT code", "known_error": "In our tests on 61 crystals, our DFT code and VASP agreed within 0.05 eV on a centre and 1 point on a share nine times in ten, but another choice of orbitals often changes a share by 10 to 60% of itself, and typically moves a centre by 0.1 eV, or by 0.3 for an early metal's d and 0.7 for a metal's p."}, "notes": ["Our DFT code projects the states on free atoms' orbitals, made orthogonal by Löwdin's method, and our own script averages over energy, so counts and shares are approximate.", "A shell's centre is the mean energy of the middle 80% of its filled states, over all its element's atoms, and its marks are the means around their 10% and 90% points. Its count includes its share of the bonds, so a formally empty shell has one too.", "In our tests against measurement (in arXiv:1505.05245 and arXiv:2007.11150), r²SCAN put the d states of Zn and Cd 1.6 to 3.2 eV too high.", "Energies are from the Fermi level, and states are counted down to −12 eV, or −17 for Zn 3d, Ga 4s and Ga 4p. A shell may have gaps between its marks, so its centre is a mean and needn't be a level. Weight in a distant band can pull a mark far out, and the centre too.", "Densities of states are of both spins, and are converged to about 5%, except beside narrow peaks and in dips. Those at the Fermi level are averaged over about 0.1 eV, so beside a steep edge they take in its tail.", "The rest of the states lies in shells that aren't named, such as most elements' outer s, or in no orbital, as between the atoms. Most metals' empty p shells aren't projected on, so their neighbours' counts and shares take in part of that weight.", "The remaining notes are on the crystal's structure and ground state.", "r²SCAN puts the magnetic metals Cr, Fe and Co too low in energy beside many of their compounds, so one that has been made can seem unstable, most of all where that element is among its competing phases.", "r²SCAN can give a metal moments that are too large, or that the real one lacks, and can choose the wrong order."], "structure": {"cell": {"a": 5.158, "c": 7.492}, "sites": [["Fe", "2a", 0, 0, 0], ["Fe", "8f", 0.25, 0.25, 0.25], ["Zn", "2b", 0, 0, 0.5], ["Ga", "4c", 0, 0.5, 0]], "relaxed_in": "r²SCAN", "starting_structure": "a calculated one from the Alexandria database"}, "values": {"filled_shells": {"Fe 3d": {"electrons_per_atom": 6.8, "centre_eV": -2.74, "lower_mark_eV": -4.6, "upper_mark_eV": -0.9}, "Zn 3d": {"electrons_per_atom": 9.9, "centre_eV": -7.95, "lower_mark_eV": -8.3, "upper_mark_eV": -7.4}, "Ga 4s": {"electrons_per_atom": 1.4, "centre_eV": -7.54, "lower_mark_eV": -10.1, "upper_mark_eV": -2.7}, "Ga 4p": {"electrons_per_atom": 2.9, "centre_eV": -4.03, "lower_mark_eV": -7.7, "upper_mark_eV": -1.0}}, "states_at_the_fermi_level_per_eV_per_atom": 0.43, "mean_states_per_eV_per_atom_in_ranges_from_the_fermi_level": {"−1.5 to 0 eV": 0.68, "−0.3 to 0 eV": 0.5, "0 to 0.3 eV": 0.4, "0 to 1.5 eV": 0.7}, "shares_at_the_fermi_level_percent": {"Fe 3d": 72, "Ga 4p": 16, "Ga 4s": 2, "the rest": 10}, "states_at_the_fermi_level_per_eV_per_atom_of_its_element": {"Fe 3d": 0.49, "Zn 3d": 0.011, "Ga 4s": 0.028, "Ga 4p": 0.27}}, "ground_state": {"method": "r²SCAN", "program": "our DFT code", "energy_above_hull_meV_per_atom": 23, "magnetic_order": "ferromagnetic"}, "notes_on_the_results": {"notes": ["Within 1.5 eV of the Fermi level the density of states, per eV and atom and averaged over about 0.1 eV, is highest (1.17) at +1.45 eV. Within 1.5 eV of the Fermi level it is lowest (0.39) at +0.15 eV."]}, "run_times": {"this_property": ["Our DFT code, r²SCAN single point with density of states (8 atoms, 10×10×10 k-mesh, 18×18×18 k-mesh for the density of states, spin-polarised): 47 s on 16 vCPUs (AMD EPYC)."]}}